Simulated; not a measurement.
{"formula": "La2Al2Se", "space_group": "R-3m", "property": "electric field gradients and quadrupole couplings", "method": {"name": "r²SCAN+rVV10", "program": "dft", "known_error": "In our tests on 74 crystals, 83 quadrupole couplings of various elements lay typically 10% from the measured ones, and within 25% four times in five, though small ones can be far off."}, "notes": ["The gradients are for atoms at rest. Vzz is the tensor's principal value of largest size. A coupling is the size of eQVzz/h, for the isotope's tabulated quadrupole moment Q (Stone, IAEA, INDC(NDS)-0833, 2021)."], "caution": "Some of these results are doubtful; see the notes after them.", "structure": {"cell": {"a": 4.376, "c": 24.149}, "sites": [["La", "6c", 0, 0, 0.4075], ["Al", "6c", 0, 0, 0.1729], ["Se", "3a", 0, 0, 0]], "relaxed_in": "r²SCAN+rVV10", "starting_structure": "a guess, made by putting other elements into another crystal's structure, and relaxing or resizing it with learned potentials"}, "values": {"sites": {"La": {"Vzz_1e21_V_per_m2": 1.87, "asymmetry": 0.0, "isotope": "139La", "quadrupole_coupling_size_MHz": 9.29, "highest_NQR_line_MHz": 1.99}, "Al": {"Vzz_1e21_V_per_m2": 0.23, "asymmetry": 0.0, "Vzz_axis": "along c", "isotope": "27Al", "quadrupole_coupling_size_MHz": 0.832, "highest_NQR_line_MHz": 0.25}, "Se": {"Vzz_1e21_V_per_m2": -1.48, "asymmetry": 0.0}}}, "ground_state": {"method": "r²SCAN+rVV10", "program": "dft", "energy_above_hull_meV_per_atom": 0, "magnetic_order": "none"}, "notes_on_the_results": {"notes": ["At Al, a coarser mesh of k-points changes the gradient by 8%.", "By Löwdin's projections, Al's p orbital along the axis of Vzz holds 0.89 electrons, and the two across it 0.77 each on average. These counts move charge from anions to cations, so they compare only between sites with like neighbours, and to about 0.03 electron. In our tests an imbalance of under 0.2 electron followed the gradient poorly.", "At La and Se, a coarser mesh of k-points may change the gradient by up to a quarter, or by 0.04 × 10²¹ V/m² where it is small."]}, "run_times": {"this_property": ["r²SCAN+rVV10 single point with electric field gradients, 2 runs (5 atoms): 8 s (1,728 k-points) and 10 s (3,200 k-points) on 16 vCPUs (AMD EPYC).", "r²SCAN+rVV10 single point (5 atoms, 722 k-points): 14 s on 4 vCPUs (AMD EPYC).", "Together these used 5.7 vCPU-minutes."]}}